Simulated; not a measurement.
{"series": "Guests making the same hops into vacancies of amorphous Ru₅₀Ti₅₀, in which only the guest changes", "guest": "Li", "host": "amorphous Ru₅₀Ti₅₀", "what": "One Li atom on a site of Ru or Ti, hopping into a vacancy of that site's element beside it. A real glass needn't diffuse by vacancies, which can close up, above all when it's warm.", "method": "Plane-wave PAW DFT in our DFT code, in neutral cells at the host's own lattice, with a Gaussian smearing of 0.1 eV and no vibrational terms. r²SCAN relaxed the atoms to about 0.025 eV/Å, and ran climbing-image elastic bands to 0.06, at the one k-point (¼, ¼, ¼) and without the program's default test that a top has only one unstable direction. Its energies are single points with a search for lower electronic states, on a shifted 2×2×2 mesh, with a smooth cutoff centred on 510 eV, and are extrapolated to no smearing. PBEsol and RPBE have the same structures, scaled to the host's volume in that functional, with no relaxation or search of their own, so a very low barrier can come out negative. They start from r²SCAN's state, or for a foreign guest from V to Ni afresh, with a moment on it.", "search": "The learned potential PET-MAD-S 1.6 tried 24 random vacancies, each with up to three of its nearest like atoms. 20 stayed open at both ends of a hop with a barrier, and each took its easiest such hop. r²SCAN ran 12 of them for the host's own atom, and these are among those that it confirmed. So they aren't a fair sample of all its sites, and probably favour that atom over a guest. A guest starts from that atom's band. The potential also relaxed three bowed paths for it, and r²SCAN ran the lowest that went another way, if that was about as low. Other neighbours' hops, and the vacancy's way back round the guest, weren't tried.", "definitions": "The substitution energy is that of exchanging a host atom for the guest, with both elements as reservoirs. It and the binding count from any lower state to which the host relaxed once its atom was put back (host_settled_by_eV). A vacancy's formation energy is against its own element too. The binding is positive where the guest makes the vacancy cheaper to form. The barrier is the path's top over its start. The activation over the host's own atom is the guest's barrier, less that atom's on the same hop and less the binding. An element's reference is its crystal, relaxed in each functional: body-centred cubic Li; hexagonal close-packed Ru; hexagonal close-packed Ti. A rate is (kT/h) exp(−barrier/kT), with that prefactor assumed, for a guest that is already at the start. It ignores the hop back, and so is no rate of diffusion. Neighbours lie within 0.45 Å of the sum of the two covalent radii. Charges and volumes are Bader's, and are null where the program warned of unstable basins at or beside the guest, and for Be, whose charges proved erratic. Moments are Hirshfeld's, and in a host that is otherwise no magnet a small one on the cell alone may be an artefact. atoms_near lists those within 3.6 Å of the guest, by their x, y and z from it in Å. band is at the one k-point, and gives each image's distance of the guest from its start in Å, and its energy in eV. Of the other bands, an unfinished one was usually stopped as too high, so its top is no saddle, and one to no well ends under 0.05 eV below its top. band's_warnings are the program's own codes. estimated_change_at_a_relaxed_volume_eV comes from the pressures and the bulk modulus, and isn't included in any value.", "lab_check": "This missed its check. In 14 cases in glasses of metals alone, changes between guests in the main method's mean activation over the host's own atom were set against those in measured activation energies of diffusion (Hahn et al., 1987; Dörner and Mehrer, 1991; Sharma et al., 1994; Faupel et al., 2003). They were off by a mean of 0.28 eV, or 99% of their measured size, and 3 of the 6 over 0.3 eV had the right sign. No barrier, binding, substitution energy or vacancy's energy was checked by itself.", "known_errors": "Sites differ, and one guest's barriers in one host scatter by a median 60% of their mean. A missed path leaves a barrier too high. Twice as many bowed paths from another seed moved 48 barriers by a mean of 0.000 eV (0.0% of their mean size). Going from the one k-point to the mesh moved 1309 barriers of voids and vacancies by a mean of 0.05 eV (5% of their mean size), and a 3×3×3 mesh then moved 16 voids' barriers by a mean of 0.02 eV (1% of their mean size). VASP's r²SCAN, on the same structures, differed from 23 barriers by a mean of 0.005 eV (0.5% of their mean size). The test of a top's order left 13 voids' barriers unchanged, 12 of them in metallic glasses. Three more, in trial cells of nitrides, gave no comparison, as the repeat found a lower start. No larger cell was tried.", "the_host": {"cells": "3 periodic cells with no surface, chosen from four or five for a low energy and no strong Bragg peak, though so small a cell can be partly ordered or demixed. Learned potentials quenched them from the melt (NEP89, under 1 GPa, at about 100 K/ps; PET-MAD-S 1.6 at about 100 and 2000 K/ps). The learned PET-MAD-S 1.6 annealed each briefly and kept whichever of 510 or more local disturbances, swaps of unlike atoms among them, lowered it, and r²SCAN relaxed it to about zero stress. Such a glass can still settle further, and a deposited film can be more porous, less pure or crystalline.", "atoms_in_a_cell": {"Ru": 50, "Ti": 50}, "in_r²SCAN_without_spin": {"density_g_cm3": 8.17, "one_cell's_rough_bulk_modulus_GPa": 200, "states_at_the_Fermi_level_per_eV_and_atom": 0.7, "mean_Bader_charges_e": {"Ru": -1.29, "Ti": 1.29}}}, "over_the_hops": {"on_Ru_sites": {"substitution_energy_eV": {"count": 3, "mean": {"r²SCAN": 1.01, "PBEsol": 0.95, "RPBE": 0.89}, "r²SCAN's_range": [0.48, 1.28], "r²SCAN's_standard_error": 0.27, "methods'_agreement_beyond_0.05_eV": {"on_each_member's_sign": {"agree": 3, "disagree": 0}, "on_each_pair's_order": {"agree": 2, "disagree": 0, "too_close_to_tell": 1}}}, "binding_to_the_vacancy_eV": {"count": 3, "mean": {"r²SCAN": -0.3, "PBEsol": -0.28, "RPBE": -0.28}, "r²SCAN's_range": [-0.48, -0.17], "r²SCAN's_standard_error": 0.09, "methods'_agreement_beyond_0.05_eV": {"on_each_member's_sign": {"agree": 3, "disagree": 0}, "on_each_pair's_order": {"agree": 3, "disagree": 0}}}, "barrier_eV": {"count": 2, "mean": {"r²SCAN": 0.36, "PBEsol": 0.3, "RPBE": 0.3}, "r²SCAN's_range": [0.3, 0.42], "r²SCAN's_standard_error": 0.06, "methods'_agreement_beyond_0.05_eV": {"on_each_member's_sign": {"agree": 2, "disagree": 0}, "on_each_pair's_order": {"agree": 1, "disagree": 0}}}, "activation_over_the_host's_own_atom_eV": {"count": 2, "mean": {"PBEsol": -0.08, "RPBE": -0.07}, "r²SCAN's_range": [0.16], "r²SCAN's_standard_error": 0.21, "methods'_agreement_beyond_0.05_eV": {"on_each_member's_sign": {"agree": 2, "disagree": 0}, "on_each_pair's_order": {"agree": 1, "disagree": 0}}}}, "on_Ti_sites": {"substitution_energy_eV": {"count": 1, "mean": {"r²SCAN": 1.45, "PBEsol": 1.39, "RPBE": 1.28}, "methods'_agreement_beyond_0.05_eV": {"on_each_member's_sign": {"agree": 1, "disagree": 0}}}, "binding_to_the_vacancy_eV": {"count": 1, "mean": {"r²SCAN": -0.09, "PBEsol": -0.08, "RPBE": -0.08}, "methods'_agreement_beyond_0.05_eV": {"on_each_member's_sign": {"agree": 1, "disagree": 0}}}, "barrier_eV": {"count": 1, "mean": {"r²SCAN": 0.58, "PBEsol": 0.58, "RPBE": 0.54}, "methods'_agreement_beyond_0.05_eV": {"on_each_member's_sign": {"agree": 1, "disagree": 0}}}, "activation_over_the_host's_own_atom_eV": {"count": 1, "mean": {"PBEsol": -0.28, "RPBE": -0.3}, "methods'_agreement_beyond_0.05_eV": {"on_each_member's_sign": {"agree": 1, "disagree": 0}}}}}, "hops": [{"hop": 1, "cell": 1, "between_sites_of": "Ru", "no_barrier": "The guest hardly rests at its start, as its path rises by under 0.05 eV, on the band or in the single points.", "substitution_energy_eV": {"r²SCAN": 1.27, "PBEsol": 1.2, "RPBE": 1.11}, "binding_to_the_vacancy_eV": {"r²SCAN": -0.25, "RPBE": -0.24}, "barrier_of_the_host's_own_atom_eV": {"r²SCAN": 0.7, "RPBE": 0.68}, "vacancy's_formation_energy_with_no_guest_eV": {"r²SCAN": 1.43, "PBEsol": 1.34, "RPBE": 1.22}, "in_r²SCAN": {"with_no_vacancy": {"distance_from_the_site_Å": 0.3, "neighbours": {"Ru": {"count": 3, "shortest_Å": 2.46, "mean_Å": 2.61}, "Ti": {"count": 8, "shortest_Å": 2.6, "mean_Å": 2.87}}, "charge_e": 0.81, "volume_Å³": 3.1, "moment_μB": 0.0}, "at_the_start": {"neighbours": {"Ru": {"count": 2, "shortest_Å": 2.5, "mean_Å": 2.56}, "Ti": {"count": 9, "shortest_Å": 2.72, "mean_Å": 2.97}}, "charge_e": 0.82, "volume_Å³": 3.3, "moment_μB": 0.0, "atoms_near": "Ru 1.36 -2.01 -0.58; Ru 2.52 0.57 0.49; Ti 0.46 1.59 2.16; Ti -2.41 -1.10 -0.72; Ti 2.11 0.07 -2.02; Ti -1.93 -0.42 2.18; Ti 0.59 2.87 -0.33; Ti -0.85 1.28 -2.55; Ti -0.22 -1.80 -2.48; Ti -2.44 1.85 0.59; Ti -0.62 -3.22 0.45"}}}, {"hop": 2, "cell": 1, "between_sites_of": "Ru", "barrier_eV": {"r²SCAN": 0.42, "PBEsol": 0.39, "RPBE": 0.38}, "end_over_start_eV": {"r²SCAN": 0.31, "PBEsol": 0.31, "RPBE": 0.3}, "substitution_energy_eV": {"r²SCAN": 1.28, "PBEsol": 1.21, "RPBE": 1.15}, "binding_to_the_vacancy_eV": {"r²SCAN": -0.48, "PBEsol": -0.42, "RPBE": -0.41}, "activation_over_the_host's_own_atom_eV": {"r²SCAN": 0.16, "PBEsol": 0.12, "RPBE": 0.12}, "barrier_of_the_host's_own_atom_eV": {"r²SCAN": 0.74, "PBEsol": 0.69, "RPBE": 0.67}, "vacancy's_formation_energy_with_no_guest_eV": {"r²SCAN": 1.45, "PBEsol": 1.38, "RPBE": 1.3}, "log10_of_the_hop's_rate_per_s": {"100 °C": {"r²SCAN": 7.2, "PBEsol": 7.7, "RPBE": 7.8, "spread": 0.6}, "400 °C": {"r²SCAN": 10.0, "PBEsol": 10.2, "RPBE": 10.3, "spread": 0.3}}, "in_r²SCAN": {"with_no_vacancy": {"distance_from_the_site_Å": 0.1, "neighbours": {"Ru": {"count": 4, "shortest_Å": 2.51, "mean_Å": 2.79}, "Ti": {"count": 7, "shortest_Å": 2.58, "mean_Å": 2.74}}, "charge_e": 0.81, "volume_Å³": 3.0, "moment_μB": 0.0, "cell's_moment_μB": 0.4}, "at_the_start": {"neighbours": {"Ru": {"count": 3, "shortest_Å": 2.61, "mean_Å": 2.94}, "Ti": {"count": 7, "shortest_Å": 2.64, "mean_Å": 2.75}}, "charge_e": 0.81, "volume_Å³": 3.3, "moment_μB": 0.0, "cell's_moment_μB": 0.5, "atoms_near": "Ru -0.55 -0.45 -2.51; Ti 0.54 -2.39 -0.98; Ti 2.60 0.49 0.42; Ti -2.28 -0.63 1.28; Ti 0.86 1.76 -1.88; Ti -1.21 2.34 0.95; Ti 0.78 -1.71 2.11; Ti -2.49 0.32 -1.48; Ru -2.02 -2.18 -0.68; Ru 2.16 -0.66 -2.19; Ru 1.89 2.83 0.32"}, "at_the_top": {"neighbours": {"Ru": {"count": 1, "shortest_Å": 2.72, "mean_Å": 2.72}, "Ti": {"count": 7, "shortest_Å": 2.44, "mean_Å": 2.79}}, "charge_e": 0.81, "volume_Å³": 3.5, "moment_μB": 0.0, "atoms_near": "Ti 2.22 -0.28 -0.98; Ti -1.93 1.79 -0.12; Ti 0.23 -2.45 1.01; Ru 1.42 2.17 -0.84; Ti -1.24 0.22 2.47; Ti 0.37 2.54 1.46; Ti -2.70 -1.23 0.10; Ti 0.24 1.07 -2.90; Ti -0.07 -2.77 -2.02; Ru 2.99 1.04 1.36"}, "moving_most_across_the_top": "the guest", "at_the_end": {"neighbours": {"Ru": {"count": 2, "shortest_Å": 2.73, "mean_Å": 2.76}, "Ti": {"count": 7, "shortest_Å": 2.46, "mean_Å": 2.74}}, "charge_e": 0.81, "volume_Å³": 3.3, "moment_μB": 0.0, "cell's_moment_μB": 0.6}, "jump_Å": 2.26, "neighbours_left_behind": 7, "other_atoms_that_moved_over_1_Å": [], "band": [[0.0, 0.0], [0.3, 0.07], [0.7, 0.23], [1.1, 0.37], [1.4, 0.41], [1.8, 0.39], [2.3, 0.32]], "moved_with_spin": false, "rise_in_the_cell's_pressure_from_start_to_top_GPa": 0.17, "estimated_change_at_a_relaxed_volume_eV": {"barrier": 0.01}}}, {"hop": 3, "cell": 2, "between_sites_of": "Ru", "barrier_eV": {"r²SCAN": 0.3, "PBEsol": 0.21, "RPBE": 0.21}, "end_over_start_eV": {"r²SCAN": 0.12, "PBEsol": 0.13, "RPBE": 0.09}, "substitution_energy_eV": {"r²SCAN": 0.48, "PBEsol": 0.46, "RPBE": 0.41}, "binding_to_the_vacancy_eV": {"r²SCAN": -0.17, "PBEsol": -0.17, "RPBE": -0.18}, "activation_over_the_host's_own_atom_eV": {"PBEsol": -0.28, "RPBE": -0.27}, "vacancy's_formation_energy_with_no_guest_eV": {"PBEsol": 1.84, "RPBE": 1.68}, "log10_of_the_hop's_rate_per_s": {"100 °C": {"r²SCAN": 8.8, "PBEsol": 10.0, "RPBE": 10.0, "spread": 1.2}, "400 °C": {"r²SCAN": 10.9, "PBEsol": 11.6, "RPBE": 11.6, "spread": 0.7}}, "in_r²SCAN": {"with_no_vacancy": {"distance_from_the_site_Å": 0.4, "neighbours": {"Ru": {"count": 7, "shortest_Å": 2.55, "mean_Å": 2.72}, "Ti": {"count": 4, "shortest_Å": 2.61, "mean_Å": 2.69}}, "charge_e": 0.82, "volume_Å³": 2.9, "moment_μB": 0.0}, "at_the_start": {"neighbours": {"Ru": {"count": 6, "shortest_Å": 2.51, "mean_Å": 2.72}, "Ti": {"count": 4, "shortest_Å": 2.63, "mean_Å": 2.65}}, "charge_e": 0.82, "volume_Å³": 3.0, "moment_μB": 0.0, "cell's_moment_μB": 0.9, "atoms_near": "Ru -2.37 -0.74 0.36; Ru 0.49 1.50 -2.06; Ti -1.55 -0.05 -2.13; Ti 1.86 -1.87 -0.05; Ti 0.61 2.56 0.31; Ti 0.95 0.30 2.49; Ru -0.50 -2.64 0.19; Ru 2.61 0.79 0.18; Ru -1.33 1.21 2.24; Ru 0.66 -1.52 -2.39; Ru -1.27 -1.45 2.59; Ti 2.61 -0.05 -2.28"}, "at_the_top": {"neighbours": {"Ru": {"count": 4, "shortest_Å": 2.52, "mean_Å": 2.73}, "Ti": {"count": 6, "shortest_Å": 2.47, "mean_Å": 2.89}}, "charge_e": 0.83, "volume_Å³": 3.3, "moment_μB": 0.0, "cell's_moment_μB": 0.2, "atoms_near": "Ti 1.93 1.54 -0.04; Ru -1.53 -2.00 0.15; Ru -1.05 -0.06 2.33; Ti -0.50 -1.41 -2.27; Ru 1.40 0.22 -2.35; Ti -2.87 -0.12 -0.33; Ti 1.76 -0.87 2.19; Ti -1.70 2.16 1.35; Ru 0.84 1.95 2.27; Ti -1.52 1.56 -2.46; Ru -0.08 -2.60 2.14; Ru 0.54 2.91 -1.85; Ru 3.57 -0.41 -0.13"}, "moving_most_across_the_top": "the guest", "at_the_end": {"neighbours": {"Ru": {"count": 6, "shortest_Å": 2.58, "mean_Å": 2.85}, "Ti": {"count": 6, "shortest_Å": 2.49, "mean_Å": 2.8}}, "charge_e": 0.82, "volume_Å³": 3.1, "moment_μB": 0.0}, "jump_Å": 2.34, "neighbours_left_behind": 5, "other_atoms_that_moved_over_1_Å": [], "band": [[0.0, 0.0], [0.1, 0.09], [0.2, 0.14], [0.4, 0.14], [0.6, 0.16], [1.2, 0.21], [1.6, 0.23], [2.0, 0.16], [2.3, 0.12], [2.3, 0.12]], "moved_with_spin": false, "rise_in_the_cell's_pressure_from_start_to_top_GPa": 0.11, "estimated_change_at_a_relaxed_volume_eV": {"barrier": 0.0}}}, {"hop": 4, "cell": 3, "between_sites_of": "Ti", "barrier_eV": {"r²SCAN": 0.58, "PBEsol": 0.58, "RPBE": 0.54}, "end_over_start_eV": {"r²SCAN": -0.36, "PBEsol": -0.34, "RPBE": -0.32}, "substitution_energy_eV": {"r²SCAN": 1.45, "PBEsol": 1.39, "RPBE": 1.28}, "binding_to_the_vacancy_eV": {"r²SCAN": -0.09, "PBEsol": -0.08, "RPBE": -0.08}, "activation_over_the_host's_own_atom_eV": {"PBEsol": -0.28, "RPBE": -0.3}, "vacancy's_formation_energy_with_no_guest_eV": {"r²SCAN": 2.28, "PBEsol": 2.26, "RPBE": 2.06}, "log10_of_the_hop's_rate_per_s": {"100 °C": {"r²SCAN": 5.0, "PBEsol": 5.1, "RPBE": 5.7, "spread": 0.7}, "400 °C": {"r²SCAN": 8.8, "PBEsol": 8.8, "RPBE": 9.1, "spread": 0.3}}, "in_r²SCAN": {"with_no_vacancy": {"distance_from_the_site_Å": 0.1, "neighbours": {"Ru": {"count": 7, "shortest_Å": 2.45, "mean_Å": 2.68}, "Ti": {"count": 5, "shortest_Å": 2.51, "mean_Å": 2.9}}, "charge_e": 0.82, "volume_Å³": 2.9, "moment_μB": 0.0}, "at_the_start": {"neighbours": {"Ru": {"count": 7, "shortest_Å": 2.45, "mean_Å": 2.61}, "Ti": {"count": 3, "shortest_Å": 2.55, "mean_Å": 2.8}}, "charge_e": 0.82, "volume_Å³": 2.9, "moment_μB": 0.0, "atoms_near": "Ru 2.31 -0.77 0.32; Ru -0.75 2.21 -0.78; Ti -1.91 -1.57 -0.64; Ru -1.47 -1.01 1.91; Ru 1.61 1.86 0.96; Ru 1.77 1.21 -1.57; Ru 0.38 -2.67 -0.25; Ru -0.50 -0.18 -2.70; Ti 0.67 0.47 2.70; Ti -2.71 1.07 0.78; Ti 1.03 -2.27 2.25; Ti 2.14 -1.03 -2.40"}, "at_the_top": {"neighbours": {"Ru": {"count": 5, "shortest_Å": 2.34, "mean_Å": 2.67}, "Ti": {"count": 3, "shortest_Å": 2.51, "mean_Å": 2.72}}, "charge_e": 0.82, "volume_Å³": 3.1, "moment_μB": 0.0, "atoms_near": "Ru -0.59 1.15 -1.95; Ru 2.15 1.11 0.01; Ru -0.97 -1.94 1.12; Ti 1.46 -0.41 2.00; Ti -2.62 0.23 -0.32; Ru 2.56 -1.50 -0.48; Ti -1.26 -2.24 -1.57; Ru 1.97 0.29 -2.45; Ru -0.83 0.83 3.00; Ru 0.43 3.21 -0.17; Ru -2.11 2.62 -0.18; Ru 1.40 2.17 2.34"}, "moving_most_across_the_top": "the guest", "at_the_end": {"neighbours": {"Ru": {"count": 7, "shortest_Å": 2.54, "mean_Å": 2.59}, "Ti": {"count": 4, "shortest_Å": 2.61, "mean_Å": 2.78}}, "charge_e": 0.81, "volume_Å³": 2.8, "moment_μB": 0.0}, "jump_Å": 2.85, "neighbours_left_behind": 5, "other_atoms_that_moved_over_1_Å": [], "band": [[0.0, 0.0], [0.0, 0.03], [0.2, 0.06], [0.7, 0.38], [1.4, 0.66], [1.9, 0.44], [2.7, -0.1], [2.8, -0.2], [2.8, -0.32], [2.9, -0.36]], "moved_with_spin": false, "rise_in_the_cell's_pressure_from_start_to_top_GPa": 0.29, "estimated_change_at_a_relaxed_volume_eV": {"barrier": 0.03}}}], "run_times": ["r²SCAN relaxations and elastic bands in our DFT code, for a hop into a vacancy, 4 runs (99 atoms): 27 to 46 s each on one H200.", "searches for lower electronic states, and single points in r²SCAN, PBEsol and RPBE, in our DFT code, 6 runs (99 to 100 atoms): 41 to 124 s each on one H200.", "a search for paths on the learned potential PET-MAD-S 1.6, 4 runs (99 atoms): 393 to 767 s each on 4 vCPUs (AMD EPYC).", "r²SCAN relaxations and elastic bands in our DFT code, for a hop into a vacancy, 4 runs (99 atoms): 23 to 42 s each on one H100.", "searches for lower electronic states, and single points in r²SCAN, PBEsol and RPBE, in our DFT code, 9 runs (99 to 100 atoms): 39 to 167 s each on one H100.", "r²SCAN relaxations in our DFT code, of a guest on the host's site, 4 runs (100 atoms): 218 to 250 s each on 8 vCPUs (AMD EPYC 9755).", "r²SCAN relaxation of an element's crystal in our DFT code, 3 runs (1 to 2 atoms): 8 to 12 s each on 8 vCPUs (AMD EPYC).", "PBEsol relaxation of an element's crystal in our DFT code, 3 runs (1 to 2 atoms): 7 to 9 s each on 8 vCPUs (AMD EPYC).", "RPBE relaxation of an element's crystal in our DFT code, 3 runs (1 to 2 atoms): 6 to 8 s each on 8 vCPUs (AMD EPYC)."]}